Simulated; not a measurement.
{"formula": "C17H17NO4Zn", "space_group": "C2", "property": "point defect", "of": {"defect": "S on O's site", "site": ["O", "4c", 0.207, 0.3258, 0.3283]}, "method": {"name": "r²SCAN+rVV10 supercell at one k-point, searched from several starting structures in PBEsol, relaxed in VASP, given its energies by single points in our DFT code, corrected for its size, and set against HSE06's band edges", "program": "VASP 6.6.1 for the supercells' structures, with our DFT code for their energies, our DFT code for the band edges and the permittivity, and pydefect 0.10.1 for the correction", "known_error": "This sort of defect wasn't checked systematically, but donors' levels deeper than 0.1 eV were 0.4 eV from measured ones on average, and anion vacancies' 0.6 eV; formation energies were 0.5 eV off for Schottky and Frenkel pairs, nearly all in halides, and a like calculation of neutral oxygen vacancies was 0.8 eV off. All those tests but the oxygen vacancies' had VASP's energies for the supercells, and not our DFT code's. The cells weren't relaxed again in our DFT code, which would usually change the energies only slightly."}, "notes": ["Charges from +2 to −2 were calculated, in a supercell of 160 atoms whose images lie 9.7 Å apart. There, at one mean-value k-point, away from Γ, VASP relaxed 16 defect structures with PBEsol, and then, with r²SCAN+rVV10, the best at each charge that the defect held. A relaxation stops, often at its first step in the second functional, once it is predicted to gain under 4 meV more in the first or 8 meV in the second, and that gain is counted. One that runs out of steps may have up to 50 meV left. The size correction (after Kumagai and Oba) uses a static permittivity of 3.2 to 3.5 by axis. Of three sites it is on the one that is lowest at a charge of 0, by 0.07 and 0.14 eV in PBEsol. Its other charges were started only there, and on another site its levels may differ. Of the four sites that O has, only three were calculated.", "The remaining notes are on the crystal's structure and ground state.", "The gap in r²SCAN+rVV10 is typically 20 to 30% too narrow, by our tests."], "caution": "Some of these results are doubtful; see the notes after them.", "structure": {"cell": {"a": 32.761, "b": 6.404, "c": 7.316, "beta": 90.54}, "sites": [["N", "4c", 0.1713, -0.0063, 0.1531], ["H", "4c", -0.0089, 0.7253, 0.2815], ["H", "4c", 0.0201, 0.0431, 0.1388], ["H", "4c", 0.0181, 0.3895, 0.7997], ["H", "4c", 0.0361, 0.064, 0.634], ["H", "4c", 0.038, 0.46, 0.4181], ["H", "4c", 0.072, 0.5922, 0.9595], ["H", "4c", 0.0937, 0.0997, 0.1354], ["H", "4c", 0.1065, 0.9314, 0.6452], ["H", "4c", 0.1123, 0.515, 0.4131], ["H", "4c", 0.1435, 0.4611, 0.9633], ["H", "4c", 0.1456, 0.813, 0.9369], ["H", "4c", 0.1568, 0.1338, 0.1605], ["H", "4c", 0.1623, 0.9002, 0.422], ["H", "4c", 0.17, 0.6964, 0.2669], ["H", "4c", 0.1818, 0.0299, 0.695], ["H", "4c", 0.1941, 0.2114, 0.8677], ["H", "4c", 0.2026, 0.5557, 0.514], ["Zn", "4c", 0.2328, 0.0557, 0.2352], ["C", "4c", 0.0239, 0.7485, 0.279], ["C", "4c", 0.0401, 0.927, 0.1997], ["C", "4c", 0.0494, 0.3346, 0.7994], ["C", "4c", 0.0501, 0.6005, 0.3557], ["C", "4c", 0.0593, 0.1509, 0.7083], ["C", "4c", 0.0821, 0.9585, 0.198], ["C", "4c", 0.0796, 0.4479, 0.8897], ["C", "4c", 0.0921, 0.6313, 0.3529], ["C", "4c", 0.0992, 0.0775, 0.7128], ["C", "4c", 0.1085, 0.8112, 0.2742], ["C", "4c", 0.1196, 0.3744, 0.8926], ["C", "4c", 0.1297, 0.187, 0.8067], ["C", "4c", 0.1541, 0.8453, 0.2847], ["C", "4c", 0.1716, 0.0945, 0.8252], ["C", "4c", 0.1718, 0.9145, 0.9654], ["C", "4c", 0.2106, 0.7873, 0.9394], ["C", "4c", 0.2212, 0.4267, 0.4618], ["O", "4c", 0.207, 0.3258, 0.3283], ["O", "4c", 0.2103, 0.6599, 0.8086], ["O", "4c", 0.2409, 0.8207, 0.0415], ["O", "4c", 0.2451, 0.8898, 0.4597]], "relaxed_in": "r²SCAN+rVV10", "starting_structure": "a measured one from the Crystallography Open Database"}, "values": {"host_band_gap_eV": 5.15, "stable_charges": [0], "transition_levels": [], "formation_energy_with_fermi_level_at_valence_band_top_eV": {"+1": 1.76, "0": 1.36, "-1": 6.82}, "formation_energy_with_fermi_level_in_mid_gap_eV": 1.36, "growth_for_these_energies": {"chemical_potentials_from_elements_at_0_K_eV": {"S": -1.17, "O": -2.56}, "in_equilibrium_with": ["the phases into which the crystal would decompose, in its place", "elemental C", "solid CH₄ from the Materials Project", "solid H₂O from the Materials Project", "solid ZnO from the Materials Project", "solid NH₃·H₂O", "solid ZnS from the Materials Project"]}}, "ground_state": {"method": "r²SCAN+rVV10", "program": "our DFT code", "energy_above_hull_meV_per_atom": 150, "magnetic_order": "none"}, "notes_on_the_results": {"notes": ["Aligned by the mean electrostatic potential, HSE06's valence-band top lies 0.84 eV below r²SCAN+rVV10's, and its conduction-band bottom 0.41 eV above r²SCAN+rVV10's, whose gap is 3.90 eV with the supercell's settings. Unless it is said below, a deep level stays put while those edges move, so its depth changes by that edge's shift.", "The formation energies and levels are from single points in our DFT code with r²SCAN+rVV10, at the same k-point, on the structures that VASP relaxed: the perfect cell's and the defect's at charges of +1, 0 and −1. The elements' energies are our DFT code's too, as the chemical potentials are. The structures, the spins and the orbitals that decide which states count are VASP's. So are r²SCAN's own gap and band edges above.", "The defect is neutral at every Fermi level, with no level in the gap. No positive state was found to be stable in the gap (though the crossing (+1/0) lies only 0.40 eV inside the valence band). No negative state was found to be stable in the gap (though the crossing (0/−1) lies only 0.31 eV inside the conduction band).", "At a charge of 0, it has 1 C at 1.69 Å, where O had 1 C at 1.26 Å, and lies 0.5 Å off the site.", "By these energies the crystal can't form from H₂, N₂ and O₂ at 1000 K and 1 bar (−0.71 eV for H, −1.03 eV for N and −1.10 eV for O), so, of the growths that its competing phases allow, the one that needs the least of those gases is taken, whether or not it is the best. These energies put the crystal 150 meV per atom above its competing phases of other formulas, so it is taken as level with them, which narrows the chemical potentials' range or fixes them.", "No growth is in equilibrium with so unstable a crystal. Its own atoms' chemical potentials are on average 0.15 eV higher than those that are used, and one element's may be many times that, which would shift the formation energies, but not the levels. The supercell's shape and volume were held, and the strain around this S reaches its images, so the formation energies may be too high or too low.", "At a charge of +1 and −1, where it isn't stable, the last carriers may be the band's own, which only so small a cell holds near the defect. An electron that might trap itself beside it wasn't sought. Only the nearest neighbours are listed, so longer bonds may be left out. HSE06 often makes so wide a gap too narrow, by a few tenths of an eV or, in the widest, by over 2 eV, so levels may lie further from one edge or both than is given, and one just inside the true gap may be missed. The edges' error also passes into the formation energies of charged states, and of those with a shallow or localised carrier.", "The remaining notes are on the crystal's structure and ground state.", "Its volume ends 6% smaller than in the measured structure from which it began. The calculation leaves out thermal and zero-point expansion."]}, "run_times": {"this_property": ["Our DFT code, r²SCAN single point, 2 runs (80 atoms): 13 s (20 k-points) and 25 s (60 k-points) on 16 vCPUs (AMD EPYC).", "Our DFT code, r²SCAN single point with band energies, 3 runs (80 atoms): from 18 s (20 k-points, bands at 10 k-points) to 29 s (20 k-points, bands at 37 k-points) on 16 vCPUs, summing to 71 s.", "Our DFT code, HSE06 single point with band energies (80 atoms, 9 k-points, bands at 2 k-points): 5.7 min on 16 vCPUs (Intel Xeon).", "Our DFT code, r²SCAN DFPT Γ-point phonons, permittivity and Born charges with their ground state (80 atoms, 20 k-points, further k-points of its own for the field's response): 20 min on 16 vCPUs (Intel Xeon).", "pydefect, finite-size charge corrections, 13 runs: 2 to 4 s each on 4 vCPUs (AMD EPYC), summing to 41 s.", "Our DFT code, r²SCAN+rVV10 single point, 4 runs (160 atoms, 1 k-point): from 32 s to 1.7 min (spin-polarised, charged cell) on 4 vCPUs (Intel Xeon), summing to 4.0 min.", "Our DFT code, r²SCAN+rVV10 single point with band energies (80 atoms, 30 k-points, bands at 4 k-points): 80 s on 4 vCPUs (Intel Xeon).", "Its runs, timed or not, include those on the perfect crystal, and any on an element, but not those behind its hull of competing phases."]}}